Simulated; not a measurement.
{"formula": "PdSe2", "space_group": "C2/c", "property": "shifts of the vibrations at Γ with pressure", "method": {"name": "harmonic modes at Γ, from force constants by perturbation theory in r²SCAN, in cells with 1% less and more volume, with the shape and atoms relaxed", "program": "The DFT code, with our own scripts for the modes and their slopes", "known_error": "In our tests on 14 insulators without moments, half of 62 measured slopes, all under 10 cm⁻¹ per GPa, were met within 0.4, and nine in ten within 1.1."}, "notes": ["A Grüneisen parameter is −d ln ν/d ln V, and a slope is that times the frequency over the bulk modulus, both at zero pressure and 0 K.", "In our tests, two codes' Grüneisen parameters differed by up to 0.15 for lines above 170 cm⁻¹, and mostly by up to 0.4 for those from 90 to 150, and none under 90 was compared. For a line near 90 cm⁻¹ that pressure softens fast, they were −5.9 and −4.4.", "Polar modes are taken at their transverse frequencies.", "The cell's angles change too, so the axes' changes needn't add up to the volume's."], "caution": "The crystal's structure or ground state is in some doubt; see the notes after the results.", "values": {"highest_mode_slope_cm-1_per_GPa": 3.6, "highest_mode_gruneisen_parameter": 0.76, "least_gruneisen_parameter_of_modes_from_50_cm-1": -0.59, "modes": [{"frequency_cm-1": 95, "symmetry": "Au", "allowed_in": "infrared", "gruneisen_parameter": -0.2, "slope_cm-1_per_GPa": -0.3, "kinetic_energy_and_motion": "Se 51%, Pd 49%"}, {"frequency_cm-1": 96, "symmetry": "Bu", "allowed_in": "infrared", "gruneisen_parameter": -0.2, "slope_cm-1_per_GPa": -0.3, "kinetic_energy_and_motion": "Pd 55%, Se 45%"}, {"frequency_cm-1": 111, "symmetry": "Bu", "allowed_in": "infrared", "gruneisen_parameter": 1.1, "slope_cm-1_per_GPa": 2.5, "kinetic_energy_and_motion": "Se 57%, Pd 43%"}, {"frequency_cm-1": 118, "symmetry": "Au", "allowed_in": "infrared", "gruneisen_parameter": 0.7, "slope_cm-1_per_GPa": 1.7, "kinetic_energy_and_motion": "Se 55%, Pd 45%"}, {"frequency_cm-1": 139, "symmetry": "Au", "allowed_in": "infrared", "gruneisen_parameter": 0.3, "slope_cm-1_per_GPa": 0.9, "kinetic_energy_and_motion": "Se 52%, Pd 48%"}, {"frequency_cm-1": 154, "symmetry": "Ag", "allowed_in": "Raman", "gruneisen_parameter": 0.1, "slope_cm-1_per_GPa": 0.5, "kinetic_energy_and_motion": "Se 100%"}, {"frequency_cm-1": 159, "symmetry": "Bg", "allowed_in": "Raman", "gruneisen_parameter": 1.0, "slope_cm-1_per_GPa": 3.2, "kinetic_energy_and_motion": "Se 100%"}, {"frequency_cm-1": 186, "symmetry": "Ag", "allowed_in": "Raman", "gruneisen_parameter": 0.36, "slope_cm-1_per_GPa": 1.4, "kinetic_energy_and_motion": "Se 100%; stretches Pd–Se"}, {"frequency_cm-1": 193, "symmetry": "Bg", "allowed_in": "Raman", "gruneisen_parameter": -0.59, "slope_cm-1_per_GPa": -2.3, "kinetic_energy_and_motion": "Se 100%; stretches Se–Se"}, {"frequency_cm-1": 209, "symmetry": "Bg", "allowed_in": "Raman", "gruneisen_parameter": -0.02, "slope_cm-1_per_GPa": -0.1, "kinetic_energy_and_motion": "Se 100%"}, {"frequency_cm-1": 210, "symmetry": "Au", "allowed_in": "infrared", "gruneisen_parameter": 1.1, "slope_cm-1_per_GPa": 4.7, "kinetic_energy_and_motion": "Pd 61%, Se 39%; stretches Pd–Se"}, {"frequency_cm-1": 213, "symmetry": "Bu", "allowed_in": "infrared", "gruneisen_parameter": 0.88, "slope_cm-1_per_GPa": 3.8, "kinetic_energy_and_motion": "Pd 63%, Se 37%; stretches Pd–Se"}, {"frequency_cm-1": 218, "symmetry": "Ag", "allowed_in": "Raman", "gruneisen_parameter": -0.13, "slope_cm-1_per_GPa": -0.6, "kinetic_energy_and_motion": "Se 100%; stretches Se–Se"}, {"frequency_cm-1": 224, "symmetry": "Au", "allowed_in": "infrared", "gruneisen_parameter": 0.83, "slope_cm-1_per_GPa": 3.8, "kinetic_energy_and_motion": "Pd 56%, Se 44%; stretches Pd–Se"}, {"frequency_cm-1": 231, "symmetry": "Bu", "allowed_in": "infrared", "gruneisen_parameter": 0.76, "slope_cm-1_per_GPa": 3.6, "kinetic_energy_and_motion": "Pd 59%, Se 41%; stretches Pd–Se"}], "bulk_modulus_GPa": 49, "percent_change_of_axes_for_1_percent_of_volume": {"a": 0.08, "b": 0.75, "c": 0.21}}, "structure": {"cell": {"a": 10.95, "b": 4.184, "c": 6.712, "beta": 124.91}, "sites": [["Pd", "4c", 0.25, 0.25, 0], ["Se", "8f", 0.109, 0.1623, 0.556]], "relaxed_in": "r²SCAN", "starting_structure": "a calculated one from the Open Quantum Materials Database"}, "ground_state": {"method": "r²SCAN", "program": "dft", "energy_above_hull_meV_per_atom": 0, "magnetic_order": "none"}, "notes_on_the_results": {"notes": ["A separate calculation of its harmonic spectrum, by frozen waves, found no imaginary mode at its own wavevectors.", "The remaining notes are on the crystal's structure and ground state.", "In r²SCAN, a gap as narrow as this crystal's is often half the real one, or less."]}, "run_times": {"this_property": ["r²SCAN relaxation in a fixed cell, 7 runs (6 atoms, 288 k-points): from 6 s (1 step) to 27 s (4 steps) on 16 vCPUs, summing to 87 s.", "r²SCAN DFPT Γ-point phonons with their ground state, 3 runs (6 atoms, 288 k-points): 2.5 to 3.5 min each on 16 vCPUs (AMD EPYC), summing to 8.8 min.", "Together these used 2.7 vCPU-hours."]}}